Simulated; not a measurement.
{"material": "Al(111) on TaN(10−11) (ε-TaN structure)", "family": "metal films on ceramics with which they would react", "design": {"metal": "Al(111)", "substrate": "epsilon-TaN(10-11)"}, "interface": "Al(111) on TaN(10−11) (ε-TaN structure)", "metal_structure": "fcc", "model": "A clean film on a clean face, at 0 K. It is strained to a common cell with at least six of its atoms to a layer, and never to a smaller one or a multiple of that, even where the two lattices match, so it usually meets the face at many different sites. The work of adhesion is the work to part them, or twice the metal's surface energy if that is less. The contact angle follows from it by the Young–Dupré equation.", "method": "r²SCAN+rVV10 with PAW at 450 eV, in the DFT code. The learned potential PET-MAD searched for the face's reconstruction and the film's placing, and DFT relaxed the lowest that it found, with the ceramic's lower half held and the film's outer layers rigid. There is no dipole correction. Each material's crystal and surface energy, and an insulator's band edges, were calculated once beforehand, and aren't among this design's timed runs.", "check_against_measurements": {"summary": "This method failed its check. On 45 pairs that would react, changes in the work of adhesion were 1.3 J/m² from those of liquid drops, mostly read at second hand, where 0.45 was allowed and predicting none gives 0.94. Under half of the large changes had the right sign. The drops' works were divided by 0.78, for temperature. A real drop lies on the products of its reaction, while this film lies on the unreacted crystal. The angle was not scored, and the height and any barrier are unchecked.", "properties": {}}, "work_of_adhesion_J_per_m2": 2.06, "work_to_part_J_per_m2": 2.63, "work_to_part_before_sides_relax_J_per_m2": 3.13, "work_to_part_by_PET_MAD_J_per_m2": 1.99, "given_back_as_sides_relax_J_per_m2": {"film": 0.15, "ceramic": 0.35}, "contact_angle_degrees": 0, "metal_surface_energy_J_per_m2": 1.03, "ceramic_surface_energy_mean_of_both_faces_J_per_m2": 2.94, "first_layer_above_highest_ceramic_atom_angstrom": 1.49, "first_layer_to_nearest_ceramic_atom": {"Al–N": {"least_angstrom": 1.85, "mean_angstrom": 2.56, "film_atoms": 8, "film_atoms_near_the_least": 4, "near_means_within_angstrom": 0.35}, "Al–Ta": {"least_angstrom": 2.69, "mean_angstrom": 2.85, "film_atoms": 8, "film_atoms_near_the_least": 8, "near_means_within_angstrom": 0.35}}, "in_the_top_angstrom_of_a_cell_of_the_bare_face": "2 N and 2 Ta", "area_angstrom2": 55.5, "film_principal_strains": [0.062, -0.0516], "angle_as_laid_between_film_shortest_in_plane_bond_and_face_shortest_repeat_degrees": 27.3, "k_mesh": [5, 3, 1], "crystals": ["TaN is indexed in P-62m, with a = 5.189 Å, c = 2.904 Å, as DFT relaxed it. It started from the Crystallography Open Database's entry 2106407, which PET-MAD relaxed first."], "structure_relaxed_by_PET_MAD": {"cell_angstrom": [[-2.264, 4.669, 0.0], [-9.629, -4.669, 0.0], [0.0, 0.0, 28.698]], "elements": ["N", "N", "Ta", "Ta", "Ta", "Ta", "N", "N", "Ta", "Ta", "N", "N", "N", "N", "Ta", "Ta", "Ta", "Ta", "N", "N", "Ta", "Ta", "N", "N", "N", "N", "Ta", "Ta", "Ta", "Ta", "N", "N", "Ta", "Ta", "N", "N", "N", "N", "Ta", "Ta", "Ta", "Ta", "N", "N", "Ta", "Ta", "N", "N", "Al", "Al", "Al", "Al", "Al", "Al", "Al", "Al", "Al", "Al", "Al", "Al", "Al", "Al", "Al", "Al", "Al", "Al", "Al", "Al", "Al", "Al", "Al", "Al", "Al", "Al", "Al", "Al", "Al", "Al", "Al", "Al"], "positions_angstrom": [[-6.091, 1.719, 5.5], [-9.774, -2.95, 5.5], [-2.03, 1.857, 6.058], [-7.976, 1.857, 6.058], [-5.187, 3.248, 6.386], [-8.869, -1.421, 6.386], [-3.667, 0.445, 6.328], [-9.614, 0.445, 6.328], [-5.731, 0.069, 6.712], [-11.678, 0.069, 6.712], [-3.363, 3.021, 7.314], [-7.045, -1.648, 7.314], [-1.449, 1.048, 7.854], [-7.396, 1.048, 7.854], [-3.547, 1.164, 8.384], [-7.23, -3.505, 8.384], [-4.252, -2.048, 8.793], [-10.199, -2.048, 8.793], [-5.149, -0.227, 8.791], [-11.096, -0.227, 8.791], [-3.542, 4.046, 9.193], [-7.224, -0.623, 9.193], [-4.741, 2.336, 9.752], [-8.424, -2.334, 9.752], [-2.872, 0.356, 10.298], [-8.817, 0.384, 10.292], [-4.965, 0.476, 10.852], [-10.91, 0.481, 10.849], [-1.996, 1.91, 11.262], [-5.675, -2.749, 11.287], [-2.865, 3.731, 11.264], [-6.555, -0.925, 11.249], [-2.688, -1.323, 11.676], [-8.653, -1.296, 11.63], [-6.161, 1.657, 12.218], [-9.851, -3.005, 12.191], [-4.288, -0.298, 12.722], [-10.213, -0.254, 12.753], [-2.698, 4.441, 13.307], [-6.427, -0.225, 13.318], [-3.35, 1.221, 13.709], [-9.332, 1.317, 13.754], [-4.269, 3.03, 13.744], [-7.978, -1.572, 13.583], [-6.456, 2.729, 14.092], [-10.004, -1.923, 14.103], [-1.522, 1.021, 14.498], [-7.503, 0.946, 14.758], [-4.236, 2.832, 15.865], [-1.542, 1.079, 16.357], [-6.387, 1.3, 16.417], [-4.032, -0.046, 16.235], [-8.702, -0.033, 16.113], [-6.219, -1.51, 16.222], [-11.333, -0.834, 16.3], [-8.535, -2.766, 16.341], [-2.391, -0.496, 18.488], [-2.353, 2.432, 18.594], [-4.777, -1.696, 18.602], [-4.733, 1.271, 18.613], [-7.117, -2.948, 18.603], [-7.121, -0.04, 18.582], [-9.591, -4.013, 18.601], [-9.537, -1.138, 18.607], [-3.098, 0.968, 20.895], [-0.763, -0.783, 20.895], [-5.506, -0.199, 20.895], [-3.17, -1.95, 20.895], [-7.913, -1.366, 20.895], [-5.577, -3.117, 20.895], [-10.32, -2.534, 20.895], [-7.984, -4.285, 20.895], [-3.853, 2.524, 23.198], [-1.517, 0.774, 23.198], [-6.26, 1.357, 23.198], [-3.925, -0.394, 23.198], [-8.668, 0.19, 23.198], [-6.332, -1.561, 23.198], [-11.075, -0.977, 23.198], [-8.739, -2.728, 23.198]]}, "structure_relaxed_by_DFT": {"cell_angstrom": [[-2.264, 4.669, 0.0], [-9.629, -4.669, 0.0], [0.0, 0.0, 28.698]], "elements": ["N", "N", "Ta", "Ta", "Ta", "Ta", "N", "N", "Ta", "Ta", "N", "N", "N", "N", "Ta", "Ta", "Ta", "Ta", "N", "N", "Ta", "Ta", "N", "N", "N", "N", "Ta", "Ta", "Ta", "Ta", "N", "N", "Ta", "Ta", "N", "N", "N", "N", "Ta", "Ta", "Ta", "Ta", "N", "N", "Ta", "Ta", "N", "N", "Al", "Al", "Al", "Al", "Al", "Al", "Al", "Al", "Al", "Al", "Al", "Al", "Al", "Al", "Al", "Al", "Al", "Al", "Al", "Al", "Al", "Al", "Al", "Al", "Al", "Al", "Al", "Al", "Al", "Al", "Al", "Al"], "positions_angstrom": [[-6.091, 1.719, 5.5], [-9.774, -2.95, 5.5], [-2.03, 1.857, 6.058], [-7.976, 1.857, 6.058], [-5.187, 3.248, 6.386], [-8.869, -1.421, 6.386], [-3.667, 0.445, 6.328], [-9.614, 0.445, 6.328], [-5.731, 0.069, 6.712], [-11.678, 0.069, 6.712], [-3.363, 3.021, 7.314], [-7.045, -1.648, 7.314], [-1.449, 1.048, 7.854], [-7.396, 1.048, 7.854], [-3.547, 1.164, 8.384], [-7.23, -3.505, 8.384], [-4.252, -2.048, 8.793], [-10.199, -2.048, 8.793], [-5.149, -0.227, 8.791], [-11.096, -0.227, 8.791], [-3.542, 4.046, 9.193], [-7.224, -0.623, 9.193], [-4.741, 2.336, 9.752], [-8.424, -2.334, 9.752], [-2.875, 0.351, 10.283], [-8.819, 0.375, 10.278], [-4.962, 0.477, 10.834], [-10.909, 0.478, 10.83], [-1.985, 1.916, 11.229], [-5.666, -2.746, 11.251], [-2.878, 3.745, 11.236], [-6.566, -0.916, 11.224], [-2.695, -1.321, 11.667], [-8.656, -1.297, 11.622], [-6.154, 1.639, 12.202], [-9.84, -3.023, 12.166], [-4.294, -0.307, 12.699], [-10.224, -0.27, 12.725], [-2.711, 4.443, 13.27], [-6.429, -0.234, 13.277], [-3.364, 1.218, 13.68], [-9.351, 1.308, 13.714], [-4.277, 3.041, 13.717], [-7.984, -1.574, 13.562], [-6.455, 2.71, 14.059], [-10.027, -1.957, 14.048], [-1.518, 1.0, 14.462], [-7.502, 0.928, 14.687], [-4.234, 2.836, 15.835], [-1.554, 1.042, 16.307], [-6.401, 1.31, 16.358], [-4.051, -0.018, 16.172], [-8.675, -0.051, 16.063], [-6.245, -1.504, 16.198], [-11.322, -0.837, 16.238], [-8.54, -2.803, 16.269], [-2.371, -0.535, 18.452], [-2.349, 2.392, 18.535], [-4.781, -1.706, 18.538], [-4.75, 1.242, 18.546], [-7.114, -2.957, 18.543], [-7.13, -0.049, 18.542], [-9.585, -4.044, 18.553], [-9.541, -1.16, 18.54], [-3.116, 0.959, 20.812], [-0.78, -0.792, 20.812], [-5.523, -0.209, 20.812], [-3.187, -1.96, 20.812], [-7.93, -1.376, 20.812], [-5.595, -3.127, 20.812], [-10.338, -2.543, 20.812], [-8.002, -4.294, 20.812], [-3.87, 2.515, 23.116], [-1.535, 0.764, 23.116], [-6.278, 1.348, 23.116], [-3.942, -0.403, 23.116], [-8.685, 0.18, 23.116], [-6.349, -1.57, 23.116], [-11.092, -0.987, 23.116], [-8.756, -2.738, 23.116]]}, "work_of_adhesion_is_capped": "The calculated work to part is larger than the metal's own work of cohesion, so the work of adhesion is the latter. The work to part is the interface's, and a margin of under about 0.1 J/m² doesn't settle which would break first.", "notes_on_the_results": {"warnings": ["By PET-MAD's energies of known phases, these two would react, by 0.35 eV an atom. This is their contact before any new phase has grown."]}, "run_times": ["search of a film's placings with PET-MAD (80 atoms): 82 s on 16 vCPUs (Intel Xeon).", "r²SCAN+rVV10 relaxation of a slab, 5 runs (32 to 80 atoms): 37 to 262 s each on 16 vCPUs (AMD EPYC, Intel Xeon)."]}